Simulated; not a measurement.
{"formula": "SrSnV2O8", "space_group": "C2/c", "property": "point defect", "of": {"defect": "N on O's site", "site": ["O", "8f", 0.2254, 0.2254, 0.2083]}, "method": {"name": "HSE06 supercell at one k-point, with the atoms held where r²SCAN left them after a search in PBEsol, and corrected for its size", "program": "VASP 6.6.1, with our DFT code for the band gap and the permittivities, and pydefect 0.10.1 for the correction"}, "notes": ["Only the nearest neighbours are listed, so longer bonds may be left out.", "The remaining notes are on the crystal's structure and ground state.", "In our tests on thirteen oxides of pentavalent V, the gap in r²SCAN was from 13% narrower than the measured one to 30% wider, and more often wider."], "caution": "Some of these results are doubtful; see the notes after them.", "values": {"host_band_gap_eV": 4.86, "stable_charges": null, "transition_levels": [{"charges": "+3/+2", "above_valence_band_eV": 0.5, "below_conduction_band_eV": 4.35}, {"charges": "+2/0", "above_valence_band_eV": null, "below_conduction_band_eV": null}, {"charges": "0/-1", "above_valence_band_eV": 2.33, "below_conduction_band_eV": 2.52}]}, "structure": {"cell": {"a": 16.718, "b": 5.669, "c": 8.583, "beta": 118.91}, "sites": [["Sr", "4e", 0, 0.6724, 0.25], ["Sn", "4c", 0.25, 0.25, 0], ["V", "8f", 0.1404, 0.2327, 0.2611], ["O", "8f", 0.0396, 0.2804, 0.087], ["O", "8f", 0.1375, 0.0408, 0.8557], ["O", "8f", 0.1589, 0.4722, 0.4033], ["O", "8f", 0.2254, 0.2254, 0.2083]], "relaxed_in": "r²SCAN", "starting_structure": "a guess, made by putting other elements into another crystal's structure, and relaxing or resizing it with learned potentials"}, "ground_state": {"method": "r²SCAN", "program": "our DFT code", "energy_above_hull_meV_per_atom": 0, "magnetic_order": "none"}, "notes_on_the_results": {"notes": ["Charges from +3 to −1 were calculated, in a supercell of 96 atoms whose images lie 10.3 Å apart. There, at one mean-value k-point, away from Γ, VASP relaxed 19 defect structures with PBEsol, and then, with r²SCAN, the best at each charge that the defect held. A relaxation stops, often at its first step in the second functional, once it is predicted to gain under 4 meV more in the first or 8 meV in the second, and that gain is counted. One that runs out of steps may have up to 50 meV left. The size correction (after Kumagai and Oba) uses a static permittivity of 7.3 to 10.4 by axis. Of three sites it is on the one that is lowest at a charge of −1, by 0.03 and 0.28 eV in PBEsol. Its other charges were started only there, and on another site its levels may differ. Of the four sites that O has, only three were calculated.", "VASP then ran HSE06 on five of the defect's structures and on the perfect cell, with the atoms held. Those are the states that were stable in r²SCAN or might become so, and the hybrid hasn't tested any other charge. The valence-band top is the perfect cell's highest level, moved by r²SCAN's step from its k-point to the true top, and the gap of 4.9 eV is HSE06's by our DFT code. These values leave out spin–orbit coupling, which hardly changes the ground state's gap.", "At a charge of +1 it was run only without spin, between two states that have spin. So a lower state there may have been missed, and the level that skips it isn't settled.", "As the Fermi level rises through the gap, the defect's charge seems to go from +3 to +2, then 0, then −1. (+3/+2) lies 0.50 eV above the valence-band top and 4.35 eV below the conduction-band bottom. (+2/0) isn't settled, and came out 2.16 eV above the valence-band top and 2.70 eV below the conduction-band bottom. It takes more than one electron at once, but there the charge +1 lies 0.08 eV higher, so near that a negative U isn't shown. (0/−1) lies 2.33 eV above the valence-band top and 2.52 eV below the conduction-band bottom.", "Counting from the valence-band top, the study from r²SCAN's energies, in the same gap, has (+3/+2) at 0.57 eV; (+2/0) at 1.98 eV; (0/−1) at 2.37 eV.", "At a charge of −1, it has 1 V at 1.67 Å and 1 Sn at 2.00 Å, where O had 1 V at 1.69 Å and 1 Sn at 2.02 Å. At a charge of 0, with one unpaired electron and 65% of the atoms' spin on one N, it has 1 V at 1.74 Å and 1 Sn at 2.07 Å, where O had 1 V at 1.69 Å and 1 Sn at 2.02 Å. At a charge of +2, with one unpaired electron and 87% of the atoms' spin on one N and one O, it has 1 O at 1.32 Å, 1 V at 1.87 Å and 1 Sn at 2.16 Å, where O had 1 V at 1.69 Å and 1 Sn at 2.02 Å, and lies 0.4 Å off the site, and one O atom has moved 1.2 Å towards the defect's site. At a charge of +3, it has 1 O at 1.26 Å, where O had 1 V at 1.69 Å and 1 Sn at 2.02 Å (of which 1 Sn is now 2.32 Å away and 1 V is now 1.96 Å away), and lies 0.6 Å off the site, and one O atom has moved 1.4 Å towards the defect's site.", "At a charge of +3, HSE06 leaves a force of 1.4 eV/Å, net of any in the perfect cell, on an atom, so that state might gain up to some tenths of an eV by relaxing.", "In the study in r²SCAN, the last hole at a charge of +3 is bound hardly more deeply, if at all, than one that traps itself in the perfect crystal, which gains 0.51 eV with its self-interaction avoided. So it may belong or pass to the host, and that charge may not be stable. In such a compound of V, HSE06's gap may be too wide as well as too narrow, and the levels' depths err with it."], "on_the_method": {"known_error": "Only two deep acceptors' levels were checked, which were 0.06 and 0.13 eV deeper than measured."}}, "run_times": {"this_property": ["Our DFT code, HSE06 single point with band energies (24 atoms, 16 k-points, bands at 2 k-points): 61 s on 16 vCPUs (Intel Xeon).", "Our DFT code, r²SCAN single point with band energies (24 atoms, 60 k-points, bands at 4 k-points): 9 s on 16 vCPUs (Intel Xeon).", "Our DFT code, r²SCAN DFPT Γ-point phonons, permittivity and Born charges with their ground state (24 atoms, 24 k-points, further k-points of its own for the field's response): 54 s on 16 vCPUs (Intel Xeon).", "pydefect, finite-size charge corrections, 24 runs: 2 to 4 s each on 4 vCPUs, summing to 66 s.", "Its runs, timed or not, include those on the perfect crystal, and the semilocal search for the defect's structures."]}}